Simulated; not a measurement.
{"formula": "Hf2ZrNi4Bi4", "space_group": "I-42m", "property": "electronic permittivity and Born charges", "method": {"name": "HSE06 perturbation theory, with the ions held, on the structure from r²SCAN", "program": "dft", "known_error": "In our tests of HSE06 on 19 crystals without moments, the electronic permittivity was typically 2% from the measured one, and at worst 35% too low."}, "notes": ["The structure's stability wasn't tested in HSE06.", "The values leave out spin–orbit coupling."], "caution": "Some of these results are doubtful; see the notes after them.", "structure": {"cell": {"a": 6.191, "c": 12.17}, "sites": [["Hf", "4d", 0, 0.5, 0.25], ["Zr", "2a", 0, 0, 0], ["Ni", "8i", 0.2347, 0.2347, 0.1311], ["Bi", "4c", 0, 0.5, 0], ["Bi", "4e", 0, 0, 0.2686]], "relaxed_in": "r²SCAN", "starting_structure": "a calculated one from the Open Quantum Materials Database"}, "values": {"electronic_permittivity": null, "refractive_index": null, "principal_refractive_indices": null, "birefringence": null, "reflectance_below_the_gap": null, "electronic_polarisability_Å3_per_formula_unit": null, "electronic_permittivity_tensor": null, "born_charges_e": null}, "ground_state": {"method": "r²SCAN", "program": "dft", "energy_above_hull_meV_per_atom": 0, "magnetic_order": "none"}, "notes_on_the_results": {"notes": ["Those differ slightly, which adds to the error of any difference between the runs, and can by itself fail a check.", "The numbers that follow are only as calculated, and are too unsure to count as results. The response to a field didn't converge with the k-points of our usual mesh, and no finer one was run.", "Electronic permittivity ε∞, with the ions held: 17.92 in the plane of a and b and 17.23 along c, with a mean of 17.69. Well below the gap and above the vibrations, the mean gives a refractive index of 4.206, and the birefringence is 0.082, with the lower index for a field along c.", "Born charges in e, as means over directions: Hf +2.83, Zr +2.77 (principal values +1.97, +3.16 and +3.16), Ni −2.85 (principal values −3.11, −3.03 and −2.42), Bi1 +0.49 (principal values +0.09, +0.17 and +1.22), Bi2 +1.00 (principal values +0.65, +0.88 and +1.47).", "Where the gap without exact exchange is narrow or closed, as it is here, HSE06's electronic permittivity can be far off.", "The remaining notes are on the crystal's structure and ground state.", "Spin–orbit coupling narrows the gap in r²SCAN little, if at all. In our tests on such compounds of Pb, Bi or Po, that gap was typically 20 to 30% narrower than HSE06's, which may itself be too wide."]}, "run_times": {"this_property": ["HSE06 single point (11 atoms, 32 k-points): 31 s on 16 vCPUs (Intel Xeon).", "HSE06 DFPT permittivity and Born charges with their ground state (11 atoms, 32 k-points): 26 min on 16 vCPUs (Intel Xeon).", "r²SCAN DFPT permittivity and Born charges with their ground state (11 atoms, 32 k-points): 8.5 min on 4 vCPUs (Intel Xeon).", "r²SCAN DFPT permittivity and Born charges with their ground state (11 atoms, 5×5×5 k-mesh, further k-points of its own for the field's response): 48 s on 16 vCPUs (Intel Xeon).", "Together these used 7.7 vCPU-hours."]}}